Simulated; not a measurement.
{"formula": "TlI", "space_group": "Pm-3m", "property": "the optical frequencies, with the atoms that move in each", "method": {"name": "lattice dynamics at Γ, starting from the crystal as relaxed in LAK", "program": "VASP 6.6.1", "run_in": "LAK", "as_run": ["VASP calculated the vibrations at Γ from displacements in LAK, for the relaxed crystal."], "in_general": "The harmonic frequencies at the zone centre of the primitive cell are calculated in the ground state's own method and magnetic order, for a metal or an insulator. They leave out the longitudinal shift, anharmonicity and the rest of the zone, so they can't show that a crystal is stable. Against 15 or more crystals' measurements, r²SCAN's and HSE06's highest frequency was typically 2 or 3% off, more if soft. Our DFT code gives the force constants, or VASP the forces on displaced atoms, from which our own scripts take them. The scripts impose the crystal's symmetry and the acoustic sum rule, and find the modes."}, "notes": ["VASP calculated the vibrations at Γ from displacements in LAK, for the relaxed crystal."], "values": {"lowest_optical_vibration_at_Γ_in_cm⁻¹": 22, "highest_vibration_at_Γ_without_the_longitudinal_shift_in_cm⁻¹": 22}, "structure": {"cell": {"a": 4.361}, "sites": [["Tl", "1a", 0, 0, 0], ["I", "1b", 0.5, 0.5, 0.5]], "relaxed_in": "LAK", "starting_structure": "a calculated one from the Materials Project"}, "notes_on_the_results": {"notes": ["Optical vibrations at Γ in cm⁻¹: 22 (×3). Its kinetic energy is 62% I and 38% Tl. In a polar crystal these are the transverse frequencies.", "Each element's frequency in cm⁻¹, if one of its atoms moved in every primitive cell, all in step, with the other atoms held, as a root mean square over sites and directions: Tl 14 and I 17. The root mean square of all the frequencies at Γ, with the three acoustic ones as zero, is 15 cm⁻¹."]}, "run_times": {"this_calculation": ["VASP, LAK forces in one displaced cell for Γ phonons, 2 runs (2 atoms, 256 k-points): 24 to 30 s each on 16 vCPUs."]}}